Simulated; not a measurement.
{"formula": "CaYAuSe3", "space_group": "Cmcm", "property": "refractive index and optical absorption", "method": {"name": "r²SCAN by independent particles, moved to HSE06's gap, without excitons, local fields, phonons or spin–orbit coupling", "program": "dft", "known_error": "In our tests on 54 crystals with direct gaps over 1.2 eV, it missed the refractive index measured below the gap by 3% on average, while Abbe numbers were about a quarter too high, and absorption near the edge was often only half the measured."}, "notes": ["If p, d or f levels of Au form a band edge, spin–orbit coupling mixes them, which can shrink the spread between polarisations.", "The onsets share the error of HSE06's gap. In our tests on 150 semiconductors to which it gave 1 to 4 eV, HSE06 missed the measured gap by 0.3 eV on average, and was up to about 1 eV too narrow in ionic ones.", "The remaining notes are on the crystal's structure and ground state.", "The gap in r²SCAN is typically 20 to 30% too narrow, by our tests."], "caution": "Some of these results are doubtful; see the notes after them.", "values": {"refractive_index_at_long_wavelengths": 2.78, "electronic_permittivity": 7.74, "refractive_index_at_589_nm": 3.17, "refractive_index_at_589_nm_by_polarisation": {"along a": 3.2, "along b": 3.15, "along c": 3.18}, "birefringence_at_long_wavelengths": 0.029, "birefringence_at_589_nm": 0.044, "abbe_number": null, "onset_of_direct_absorption_at_1_per_μm_eV": 2.1, "onset_above_band_gap_eV": 0.18, "onset_of_direct_absorption_at_10_per_μm_eV": 3.02, "direct_absorption_at_589_nm_per_μm": 1.1, "efficiency_of_an_ideal_solar_cell_0.5_μm_thick_by_direct_absorption_percent": 20.5}, "structure": {"cell": {"a": 4.037, "b": 13.502, "c": 10.702}, "sites": [["Ca", "4c", 0, 0.2357, 0.25], ["Y", "4a", 0, 0, 0], ["Au", "4c", 0, 0.5292, 0.25], ["Se", "4c", 0, 0.9002, 0.25], ["Se", "8f", 0, 0.3541, 0.5601]], "relaxed_in": "r²SCAN", "starting_structure": "a calculated one from the Alexandria database"}, "ground_state": {"method": "r²SCAN", "program": "dft", "energy_above_hull_meV_per_atom": 97, "magnetic_order": "none"}, "notes_on_the_results": {"notes": ["Every transition is moved up by 0.42 eV, which makes the least direct gap 1.92 eV, as in HSE06. That is also its band gap.", "The transition across r²SCAN's least direct gap, at Γ, is allowed: its Kane energy 2|p|²/m is 1.12 eV, as a mean over polarisations (0.00 along a, 0.00 along b and 3.4 along c). Another strong transition lies only 0.04 eV higher, and isn't counted.", "Some polarisation reaches 1 per μm at 1.97 eV, and at 2.34 eV all of them do, a spread of 0.37 eV. By axis, it is first reached at 2.03 eV along a, 2.34 eV along b and 1.97 eV along c.", "Up to 9 eV, the mean ε₂, smoothed by 0.1 eV, has a peak of 13 at 4.1 eV.", "Light of 589 nm lies above the direct gap, so the index there is the real part of a complex one, which we haven't tested and which can change fast with the wavelength. The mean index rises by 0.2062 from 656 to 486 nm, for an Abbe number of 10.6, which doesn't count, since the crystal absorbs at or near those wavelengths.", "Sunlight (AM1.5G) offers 16.6 mA/cm² above the band gap of 1.92 eV, of which a film 500 nm thick on a mirror, with no reflection at its front, absorbs 13.8. With only the radiative loss of a perfect absorber with that gap, a film's efficiency would be 20.5%.", "Spin–orbit coupling, which is left out, narrows the least direct gap by 0.08 eV, and may move the onsets by as much."]}, "run_times": {"this_property": ["HSE06 single point with band energies (12 atoms, 81 k-points, bands at 7 k-points): 72 s on 16 vCPUs (Intel Xeon).", "r²SCAN single point with independent-particle optics (12 atoms, 81 k-points, 162 bands, k·p interpolation between the k-points): 3.6 min on 4 vCPUs (Intel Xeon).", "r²SCAN single point with independent-particle optics (12 atoms, 81 k-points, 1 k-point for the optics, 39 empty bands): 57 s on 4 vCPUs (Intel Xeon).", "Together these used 37 vCPU-minutes."]}}